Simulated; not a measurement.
{"formula": "Cr2VTe6", "space_group": "C2/m", "property": "altermagnetism and spin splitting", "method": {"name": "r²SCAN+rVV10", "program": "dft", "known_error": "Its classing of a given order agreed with a second analysis for all 137 antiferromagnets in our tests, so it is as sure as the calculated order and structure."}, "notes": ["These values belong to the calculated collinear order, which may well not be the real one, and another order would have others.", "The values leave out spin–orbit coupling.", "The remaining notes are on the crystal's structure and ground state.", "r²SCAN+rVV10 can give a metal moments that are too large, or that the real one lacks, and can choose the wrong order."], "caution": "The crystal's structure or ground state is in some doubt; see the notes after the results.", "values": {"is_altermagnet": false, "largest_spin_moment_within_a_sphere_μB": 2.99}, "structure": {"cell": {"a": 14.13, "b": 3.809, "c": 9.059, "beta": 106.22}, "sites": [["Cr", "4i", 0.3382, 0, 0.6757], ["V", "2a", 0, 0, 0], ["Te", "4i", 0.0233, 0, 0.3055], ["Te", "4i", 0.3025, 0, 0.3651], ["Te", "4i", 0.3596, 0, 0.9801]], "relaxed_in": "r²SCAN+rVV10", "starting_structure": "a calculated one from the Alexandria database"}, "ground_state": {"method": "r²SCAN+rVV10", "program": "dft", "energy_above_hull_meV_per_atom": 50, "magnetic_order": "antiferromagnetic", "kind_of_order_is_decided_in_this_method": false}, "notes_on_the_results": {"notes": ["In the calculated order, spins are parallel out to 3.94 Å, and opposed in all of the Cr–Cr pairs at 6.26 Å and in all of the Cr–V pairs at 6.27 Å. The real crystal's pattern can be another.", "It isn't an altermagnet, since a translation takes one spin's atoms to the other's, which makes the two spins' bands the same at every k-point. None of the orders that were searched is one.", "The remaining notes are on the crystal's structure and ground state.", "The magnetic order is undecided, since the lowest states are too close to rank with confidence."]}}